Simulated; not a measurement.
{"formula": "SrAg5In7", "space_group": "Imm2", "property": "orbital make-up of the electronic states", "method": {"name": "r²SCAN, with Löwdin's projections of the states", "program": "our DFT code", "known_error": "In our tests on 61 crystals, our DFT code and VASP agreed within 0.05 eV on a centre and 1 point on a share nine times in ten, but another choice of orbitals often changes a share by 10 to 60% of itself, and typically moves a centre by 0.1 eV, or by 0.3 for an early metal's d and 0.7 for a metal's p."}, "notes": ["Our DFT code projects the states on free atoms' orbitals, made orthogonal by Löwdin's method, and our own script averages over energy, so counts and shares are approximate.", "A shell's centre is the mean energy of the middle 80% of its filled states, over all its element's atoms, and its marks are the means around their 10% and 90% points. Its count includes its share of the bonds, so a formally empty shell has one too.", "Energies are from the Fermi level, and states are counted down to −12 eV, or −17 for In 5s and In 5p. A shell may have gaps between its marks, so its centre is a mean and needn't be a level. Weight in a distant band can pull a mark far out, and the centre too.", "Densities of states are of both spins, and are converged to about 5%, except beside narrow peaks and in dips. Those at the Fermi level are averaged over about 0.1 eV, so beside a steep edge they take in its tail.", "The rest of the states lies in shells that aren't named, such as most elements' outer s, or in no orbital, as between the atoms. Most metals' empty p shells aren't projected on, so their neighbours' counts and shares take in part of that weight.", "The empty d shell of Sr is projected on for the shares, and not for the counts.", "The d shell of Sr is wide enough to take in part of the neighbours' states, so its weight at the Fermi level can be too high.", "These states are calculated without spin–orbit coupling, which would split In 5p."], "values": {"filled_shells": {"Ag 4d": {"electrons_per_atom": 9.8, "centre_eV": -5.31, "lower_mark_eV": -6.3, "upper_mark_eV": -4.3}, "In 5s": {"electrons_per_atom": 1.3, "centre_eV": -5.49, "lower_mark_eV": -8.7, "upper_mark_eV": -1.3}, "In 5p": {"electrons_per_atom": 2.3, "centre_eV": -3.29, "lower_mark_eV": -7.4, "upper_mark_eV": -0.6}}, "states_at_the_fermi_level_per_eV_per_atom": 0.29, "mean_states_per_eV_per_atom_in_ranges_from_the_fermi_level": {"−1.5 to 0 eV": 0.35, "−0.3 to 0 eV": 0.3, "0 to 0.3 eV": 0.29, "0 to 1.5 eV": 0.32}, "shares_at_the_fermi_level_percent": {"In 5p": 54, "In 5s": 18, "Sr 4d": 10, "Ag 4d": 6, "the rest": 12}, "states_at_the_fermi_level_per_eV_per_atom_of_its_element": {"Sr 4d": 0.39, "Ag 4d": 0.045, "In 5s": 0.1, "In 5p": 0.29}}, "structure": {"cell": {"a": 5.868, "b": 9.97, "c": 9.882}, "sites": [["Sr", "2a", 0, 0, 0], ["Ag", "2b", 0, 0.5, 0.2777], ["Ag", "8e", 0.2482, 0.2483, 0.7487], ["In", "2a", 0, 0, 0.3505], ["In", "2a", 0, 0, 0.6534], ["In", "2b", 0, 0.5, 0.7282], ["In", "4d", 0, 0.2943, 0.4934], ["In", "4d", 0, 0.3471, 0.0083]], "relaxed_in": "r²SCAN", "starting_structure": "a calculated one from the Alexandria database"}, "ground_state": {"method": "r²SCAN", "program": "our DFT code", "energy_above_hull_meV_per_atom": 10, "magnetic_order": "none"}, "notes_on_the_results": {"notes": ["Within 1.5 eV of the Fermi level the density of states, per eV and atom and averaged over about 0.1 eV, is highest (0.44) at −1.20 eV. Within 1.5 eV of the Fermi level it is lowest (0.28) at +0.10 eV."]}, "run_times": {"this_property": ["Our DFT code, r²SCAN single point with density of states, 2 runs (13 atoms, 7×7×7 k-mesh, 13×13×13 k-mesh for the density of states): 2.2 to 2.4 min each on 16 vCPUs (AMD EPYC).", "Of these, the runs added for the analysis of the shells (methods run: r²SCAN) used 38 vCPU-minutes.", "Of these, the runs added for the analysis of the Fermi level (methods run: r²SCAN) used 35 vCPU-minutes.", "A calculation may also rest on runs that weren't added for it."]}}